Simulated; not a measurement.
{"material": "amorphous SiO₂/largely crystalline HfO₂ with an oxide layer of 75% Ti and 25% Dy", "family": "dipole layers between amorphous silica and largely crystalline hafnia", "design": {"dopant": "Dy", "codopant": "Ti", "share": 75}, "added_cations_1e14_per_cm2": {"Dy": 1.81, "Ti": 5.44}, "method": "Learned potentials made this structure. NEP89 quenched the two films, and PET-MAD relaxed them, and then, with every mass set to 25 u, melted the middle of the stack at 5000 K, held it at 3200 K for 4.5 ps, cooled it to 1400 K in 9 ps and then to 100 K, and relaxed it. r²SCAN in our DFT code at 500 eV (PAW, Γ point, dipole correction) then relaxed it for up to 12 steps, towards 0.12 eV/Å. Atoms tagged 0 stayed where the potentials put them, and those tagged 2 moved as one body. The undoped stacks' and crystalline oxides' values were calculated beforehand in our DFT code, with the same PAW files. A threshold shift is the vacuum step of a blank, which is the same stack with a layer of HfO₂, less this stack's. The learned potential is poor for open 4f shells, so it melted Y in place of Dy, and only the DFT relaxation tells the two apart. There Dy is trivalent, with its 4f electrons held in the core, so their levels are left out of the gap.", "check_against_measurements": "This method missed its check: for six elements, differences between mean shifts were 0.32 V off, where 0.25 was allowed and predicting no change gives 0.44. That supports a large change's direction, and not its size. The other quantities are unchecked. Measured with Dy alone, in other stacks: about −0.25 V from a 1 nm cap, of which an unknown share reached the interface (Van Elshocht et al., Journal of Vacuum Science and Technology B 27, 209, 2009). Measured with Ti alone, in other stacks: about +0.25 V for 1 nm of its oxide (Maeng et al., Applied Physics Letters 96, 082905, 2010).", "limits": "There is no silicon channel, gate metal or fixed charge, and the layer was put at the interface by hand. The potentials have no explicit long-range electrostatics. PET-MAD's energies favour large dipoles more than r²SCAN's do, so it probably exaggerates differences between layers. The slab's free faces can set its gap. The melt's height is fixed by an assumed volume for each oxide, which the added thickness mostly repeats.", "note": "This is one small glass. Its step scatters from glass to glass by 0.6 to 1.2 V, depending on the layer, so only the mean of many is a prediction. A state's shares are as our DFT code divides it among the atoms, and another division would give other shares.", "caution": "Some of these results are doubtful; see the notes after them.", "zero_of_the_shifts": "The blank only adds HfO₂ to HfO₂, which should shift nothing, yet its vacuum step lies 0.26 ± 0.05 V from that of the stack with no layer, for an unknown cause. So the zero of these shifts is unsure by about that much, and those from the blank were mostly more negative than the measured ones. This layer's mean shift is negative from the blank and positive from the stack with no layer, so the calculation doesn't show which way it moves a threshold.", "threshold_shift_of_all_cells_V": {"mean": -0.011, "standard_error": 0.064, "cells": 127, "mean_from_the_stack_with_no_layer": 0.257}, "r2SCAN": {"vacuum_step_hafnia_less_silica_eV": -1.886, "slab_gap_eV": 3.342, "highest_filled_state_shares": {"O": 0.96, "Si": 0.0, "Hf": 0.04, "Ti": 0.0, "Dy": 0.0}, "lowest_empty_state_shares": {"O": 0.19, "Si": 0.0, "Hf": 0.02, "Ti": 0.78, "Dy": 0.01}, "threshold_shift_V": 0.796, "largest_force_left_eV_per_angstrom": 0.091, "dopants": {"Dy": {"effective_coordination_number": 5.6, "oxygen_bond_angstrom": 2.28, "share_of_its_oxygens_on_Si": 0.08, "share_of_its_oxygens_on_Hf": 0.75}, "Ti": {"effective_coordination_number": 4.16, "oxygen_bond_angstrom": 1.857, "share_of_its_oxygens_on_Si": 0.38, "share_of_its_oxygens_on_Hf": 0.54}}, "Si_O_Si_bridges": 42, "oxygens_on_one_Si": 13, "O_O_bonds": 0}, "structure_from_the_learned_potentials": {"cell_angstrom": [10.5, 10.5, 29.0], "elements": "O O O Si O O Si Si O O O O O O Si O O Si Si O O O Si O O Si Si Si Si O O O Si Si O O O O O O O O O Si O Si O O O O O O Si Si Si O Si O Si O Si O O Si O Si Si O O O O O O O Hf Hf O O O Hf O O O Hf O Hf Hf O O O O Hf O Hf O O Hf O Hf O Hf O O Hf O Hf O O O O O O Hf O O O O Hf Hf Hf O O O O O Hf O Hf O O O Hf Hf Hf O O Hf O Hf O O O O O Ti O O O Ti Ti Ti O O Ti O O Dy O O Dy O O Ti O O O O", "tags": "01010100010011000111100111110000001010000111001100110011100000001111001121211112211112222111111121111222212212222111221122211112121121122122112111111111111111111111111", "positions_angstrom": [[1.491, 1.993, 8.741], [3.59, 2.43, 10.352], [9.067, 2.102, 5.235], [2.428, 7.55, 14.191], [9.126, 8.83, 7.393], [8.605, 0.28, 15.626], [10.117, 4.784, 8.117], [3.852, 3.66, 6.404], [1.049, 8.034, 7.459], [5.202, 8.505, 10.126], [8.272, 7.332, 5.392], [5.706, 0.946, 7.962], [7.222, 1.896, 9.939], [0.165, 10.222, 8.849], [5.2, 6.271, 7.019], [8.322, 10.027, 5.197], [3.523, 3.583, 7.964], [0.959, 0.744, 9.815], [6.87, 1.521, 11.512], [4.209, 5.178, 11.464], [7.767, 8.379, 11.275], [2.605, 4.09, 5.492], [10.39, 8.672, 8.395], [1.889, 10.12, 10.646], [9.124, 6.296, 11.638], [9.785, 2.116, 12.291], [6.575, 9.25, 10.589], [10.126, 5.064, 11.306], [1.323, 4.971, 5.866], [8.034, 4.657, 5.589], [4.728, 7.453, 6.013], [4.507, 6.543, 8.466], [7.152, 0.854, 8.713], [3.943, 8.838, 6.309], [2.732, 7.46, 10.004], [4.949, 4.838, 6.314], [10.021, 4.74, 9.71], [9.481, 3.463, 7.413], [6.614, 1.457, 5.516], [8.233, 0.871, 7.494], [0.058, 4.29, 5.127], [7.29, 9.852, 9.28], [2.625, 5.282, 17.972], [4.016, 7.934, 9.143], [1.112, 4.947, 7.494], [1.286, 8.006, 5.847], [0.109, 1.475, 11.019], [5.842, 2.593, 12.137], [4.82, 10.1, 5.882], [6.773, 6.34, 7.28], [10.313, 1.815, 13.81], [9.937, 7.777, 9.649], [9.26, 3.594, 5.796], [5.319, 1.043, 6.372], [2.648, 3.092, 9.198], [1.062, 8.125, 14.794], [4.034, 8.715, 16.691], [9.29, 6.03, 7.477], [9.034, 8.709, 5.768], [0.013, 8.662, 5.119], [8.076, 6.075, 6.396], [2.578, 8.879, 5.458], [1.52, 6.485, 5.369], [8.101, 0.973, 5.871], [2.972, 3.403, 13.048], [1.492, 9.225, 11.979], [9.293, 7.828, 11.144], [10.414, 8.72, 11.956], [3.565, 8.89, 7.888], [4.25, 2.17, 5.976], [2.785, 6.005, 14.465], [9.729, 3.725, 12.103], [6.894, 5.37, 23.175], [2.607, 2.067, 17.72], [4.182, 5.607, 23.275], [4.501, 9.013, 19.669], [8.008, 5.234, 17.348], [3.221, 9.174, 21.209], [0.063, 5.586, 17.896], [4.298, 1.704, 23.314], [8.206, 0.255, 23.317], [5.257, 0.322, 20.067], [7.537, 4.097, 20.087], [9.311, 8.758, 19.469], [4.44, 3.45, 15.732], [6.963, 7.297, 22.488], [1.4, 3.563, 21.706], [5.26, 7.32, 23.708], [10.479, 3.487, 23.294], [7.988, 10.116, 18.789], [0.969, 3.954, 15.979], [2.726, 4.035, 14.873], [4.93, 7.37, 16.446], [1.374, 0.215, 17.932], [8.226, 1.36, 20.959], [0.251, 8.609, 17.763], [9.556, 9.077, 23.11], [3.022, 8.323, 18.052], [4.19, 5.334, 19.406], [5.688, 0.828, 15.644], [1.251, 3.645, 18.07], [8.022, 8.055, 23.881], [8.309, 6.18, 21.344], [9.172, 5.107, 22.868], [5.689, 1.954, 21.881], [3.995, 1.901, 19.42], [2.712, 2.114, 22.233], [4.892, 5.394, 21.46], [10.459, 0.019, 19.454], [2.328, 5.02, 22.712], [2.976, 10.496, 23.474], [8.481, 9.011, 21.4], [6.384, 3.876, 21.726], [8.13, 7.213, 18.947], [2.309, 3.518, 19.868], [2.746, 1.632, 14.955], [10.255, 6.767, 23.354], [4.171, 8.934, 22.944], [6.511, 6.923, 17.613], [7.011, 10.43, 17.001], [4.629, 3.654, 23.789], [5.49, 0.015, 23.434], [8.017, 3.294, 22.773], [0.062, 1.745, 17.494], [2.591, 6.552, 20.231], [8.987, 5.37, 19.554], [4.908, 3.529, 20.024], [9.383, 1.799, 22.651], [0.145, 7.251, 20.047], [0.204, 0.349, 23.262], [5.307, 7.182, 19.322], [9.1, 1.611, 19.154], [6.826, 0.114, 21.808], [1.506, 6.964, 18.539], [2.497, 0.436, 19.688], [2.875, 7.347, 23.17], [1.685, 0.218, 21.741], [5.257, 9.445, 17.697], [1.291, 6.824, 21.963], [5.796, 8.768, 21.541], [0.347, 1.83, 21.203], [0.002, 5.043, 21.239], [0.833, 8.793, 22.077], [5.151, 1.947, 17.837], [2.605, 5.871, 10.926], [3.432, 8.681, 14.99], [2.434, 7.944, 12.555], [7.77, 1.835, 17.704], [9.725, 1.698, 15.557], [4.189, 1.603, 16.23], [4.223, 3.374, 11.775], [0.652, 0.053, 15.86], [8.777, 3.308, 15.654], [2.165, 10.393, 14.876], [6.223, 0.017, 11.557], [5.514, 5.122, 17.887], [6.591, 3.496, 16.931], [2.149, 4.482, 9.869], [3.194, 10.295, 16.66], [9.701, 8.609, 15.74], [1.7, 10.31, 13.153], [8.278, 1.52, 12.292], [9.583, 4.995, 16.248], [9.955, 3.499, 19.117], [9.455, 6.374, 15.279], [1.049, 5.632, 11.844], [7.578, 8.488, 16.567]]}, "structure_after_r2SCAN": {"cell_angstrom": [10.5, 10.5, 29.0], "elements": "O O O Si O O Si Si O O O O O O Si O O Si Si O O O Si O O Si Si Si Si O O O Si Si O O O O O O O O O Si O Si O O O O O O Si Si Si O Si O Si O Si O O Si O Si Si O O O O O O O Hf Hf O O O Hf O O O Hf O Hf Hf O O O O Hf O Hf O O Hf O Hf O Hf O O Hf O Hf O O O O O O Hf O O O O Hf Hf Hf O O O O O Hf O Hf O O O Hf Hf Hf O O Hf O Hf O O O O O Ti O O O Ti Ti Ti O O Ti O O Dy O O Dy O O Ti O O O O", "tags": "01010100010011000111100111110000001010000111001100110011100000001111001121211112211112222111111121111222212212222111221122211112121121122122112111111111111111111111111", "positions_angstrom": [[1.491, 1.993, 8.741], [3.621, 2.422, 10.326], [9.067, 2.102, 5.235], [2.418, 7.663, 14.132], [9.126, 8.83, 7.393], [8.594, 0.426, 15.53], [10.117, 4.784, 8.117], [3.852, 3.66, 6.404], [1.049, 8.034, 7.459], [5.186, 8.504, 10.133], [8.272, 7.332, 5.392], [5.706, 0.946, 7.962], [7.217, 1.906, 9.933], [0.14, 10.232, 8.83], [5.2, 6.271, 7.019], [8.322, 10.027, 5.197], [3.523, 3.583, 7.964], [0.933, 0.762, 9.782], [6.855, 1.542, 11.503], [4.244, 5.218, 11.367], [7.749, 8.421, 11.296], [2.605, 4.09, 5.492], [10.39, 8.672, 8.395], [1.874, 10.147, 10.6], [9.105, 6.333, 11.64], [9.757, 2.149, 12.238], [6.548, 9.27, 10.594], [10.104, 5.101, 11.298], [1.323, 4.971, 5.866], [8.034, 4.657, 5.589], [4.728, 7.453, 6.013], [4.507, 6.543, 8.466], [7.152, 0.854, 8.713], [3.943, 8.838, 6.309], [2.714, 7.453, 9.983], [4.949, 4.838, 6.314], [10.016, 4.773, 9.706], [9.481, 3.463, 7.413], [6.614, 1.457, 5.516], [8.233, 0.871, 7.494], [0.058, 4.29, 5.127], [7.279, 9.858, 9.288], [2.571, 5.477, 17.809], [4.008, 7.932, 9.14], [1.112, 4.947, 7.494], [1.286, 8.006, 5.847], [0.076, 1.5, 10.975], [5.858, 2.64, 12.137], [4.82, 10.1, 5.882], [6.773, 6.34, 7.28], [10.333, 1.906, 13.744], [9.933, 7.791, 9.656], [9.26, 3.594, 5.796], [5.319, 1.043, 6.372], [2.653, 3.08, 9.193], [1.041, 8.131, 14.779], [4.01, 8.89, 16.568], [9.29, 6.03, 7.477], [9.034, 8.709, 5.768], [0.013, 8.662, 5.119], [8.076, 6.075, 6.396], [2.578, 8.879, 5.458], [1.52, 6.485, 5.369], [8.101, 0.973, 5.871], [2.936, 3.51, 12.934], [1.454, 9.286, 11.936], [9.271, 7.863, 11.139], [10.378, 8.781, 11.942], [3.565, 8.89, 7.888], [4.25, 2.17, 5.976], [2.845, 6.125, 14.359], [9.666, 3.754, 12.054], [6.829, 5.556, 23.027], [2.565, 2.246, 17.594], [4.117, 5.794, 23.127], [4.451, 9.185, 19.535], [7.94, 5.408, 17.168], [3.156, 9.37, 21.069], [0.004, 5.768, 17.752], [4.233, 1.891, 23.166], [8.141, 0.442, 23.169], [5.214, 0.496, 19.921], [7.494, 4.28, 19.949], [9.267, 8.924, 19.338], [4.425, 3.617, 15.587], [6.898, 7.484, 22.34], [1.335, 3.75, 21.558], [5.195, 7.506, 23.56], [10.415, 3.674, 23.146], [7.972, 10.297, 18.642], [0.94, 4.12, 15.848], [2.694, 4.166, 14.752], [4.91, 7.555, 16.32], [1.33, 0.366, 17.823], [8.166, 1.542, 20.813], [0.193, 8.786, 17.636], [9.491, 9.264, 22.962], [2.977, 8.506, 17.907], [4.136, 5.515, 19.252], [5.676, 1.02, 15.526], [1.211, 3.821, 17.93], [7.957, 8.242, 23.733], [8.244, 6.367, 21.196], [9.107, 5.293, 22.72], [5.624, 2.14, 21.733], [3.963, 2.085, 19.292], [2.647, 2.3, 22.085], [4.827, 5.581, 21.312], [10.431, 0.18, 19.355], [2.263, 5.206, 22.564], [2.912, 10.683, 23.326], [8.416, 9.197, 21.252], [6.319, 4.062, 21.578], [8.094, 7.379, 18.796], [2.26, 3.74, 19.726], [2.696, 1.819, 14.87], [10.19, 6.953, 23.206], [4.106, 9.12, 22.796], [6.479, 7.068, 17.479], [6.989, 10.583, 16.864], [4.564, 3.841, 23.641], [5.425, 0.201, 23.286], [7.952, 3.481, 22.625], [0.02, 1.886, 17.377], [2.54, 6.757, 20.075], [8.943, 5.544, 19.421], [4.857, 3.717, 19.884], [9.318, 1.986, 22.503], [0.087, 7.422, 19.906], [0.139, 0.536, 23.114], [5.267, 7.354, 19.18], [9.045, 1.782, 19.012], [6.761, 0.301, 21.661], [1.451, 7.144, 18.386], [2.459, 0.623, 19.549], [2.81, 7.534, 23.022], [1.62, 0.404, 21.593], [5.226, 9.63, 17.577], [1.227, 7.011, 21.815], [5.732, 8.955, 21.393], [0.276, 2.027, 21.053], [-0.071, 5.216, 21.084], [0.769, 8.98, 21.929], [5.112, 2.149, 17.714], [2.596, 5.859, 10.897], [3.393, 8.843, 14.887], [2.407, 8.04, 12.504], [7.714, 2.013, 17.567], [9.708, 1.846, 15.477], [4.172, 1.78, 16.122], [4.241, 3.426, 11.717], [0.64, 0.176, 15.759], [8.757, 3.451, 15.539], [2.155, 10.581, 14.78], [6.18, 0.05, 11.541], [5.467, 5.274, 17.747], [6.55, 3.662, 16.733], [2.13, 4.454, 9.871], [3.194, 10.481, 16.539], [9.659, 8.762, 15.61], [1.631, 10.396, 13.089], [8.268, 1.512, 12.28], [9.531, 5.163, 16.109], [9.912, 3.675, 18.948], [9.37, 6.536, 15.138], [1.034, 5.652, 11.837], [7.544, 8.652, 16.441]]}, "notes_on_the_results": {"known_limit": "Where our DFT code holds a lanthanide's 4f shell in the core, it uses pslibrary's PAW files with an added f projector. That projector was set by agreement with VASP, so a repeat in VASP isn't wholly independent. "}, "run_times": ["melt and quench of 2 cells with the learned potential PET-MAD, 64 runs (167 atoms): 2,048 to 5,146 s each on 4 vCPUs (AMD EPYC, Intel Xeon).", "r²SCAN relaxation in our DFT code, 127 runs (167 atoms): 100 to 1,174 s each on 16 vCPUs (AMD EPYC, Intel Xeon).", "HSE06 single point in our DFT code, 4 runs (167 atoms): 507 to 1,115 s each on 16 vCPUs (AMD EPYC, Intel Xeon)."]}